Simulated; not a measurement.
{"formula": "NaPbB5O9", "space_group": "P2_1/c", "property": "point defect", "of": {"defect": "Bi on Pb's site"}, "method": {"name": "DD-RSH-CAM supercell at one k-point, with the atoms held where r²SCAN left them after a search in PBEsol, and corrected for its size", "program": "VASP 6.6.1, with our DFT code for the band gap and the permittivities, and pydefect 0.10.1 for the correction", "known_error": "Seventeen donors' levels were 0.19 eV from measured ones on average, but the six deeper than 0.1 eV were 0.4 off and the worst 1.7."}, "notes": ["Charges from +1 to −3 were calculated, in a supercell of 128 atoms whose images lie 9.4 Å apart. There, at one mean-value k-point, away from Γ, VASP relaxed 20 defect structures with PBEsol, and then, with r²SCAN, the best at each charge that the defect held. A relaxation stops, often at its first step in the second functional, once it is predicted to gain under 4 meV more in the first or 8 meV in the second, and that gain is counted. One that runs out of steps may have up to 50 meV left. The size correction (after Kumagai and Oba) uses a static permittivity of 6.2 to 10.6 by axis.", "Spin–orbit coupling is left out, and could move a level in the 6p shell of Bi by half an eV or more, though hardly one in its 6s shell.", "In our tests on nine oxides of Zn, Cd or main-group metals, DD-RSH-CAM's gap was always wider than the measured one, by 0.7 eV on average. So this gap may be too wide, and levels may lie nearer one edge or both than is given.", "The remaining notes are on the crystal's structure and ground state.", "The gap in r²SCAN is typically 20 to 30% too narrow, by our tests.", "With spin–orbit coupling a gap in r²SCAN is usually too narrow, so it needn't be nearer the real one than the gap without."], "caution": "Some of these results are doubtful; see the notes after them.", "structure": {"cell": {"a": 6.525, "b": 13.067, "c": 8.594, "beta": 104.74}, "sites": [["Na", "4e", 0.0351, 0.0886, 0.3704], ["Pb", "4e", 0.4107, 0.7112, 0.4442], ["B", "4e", 0.0449, 0.1516, 0.8535], ["B", "4e", 0.0806, 0.2455, 0.1178], ["B", "4e", 0.2934, 0.5516, 0.7538], ["B", "4e", 0.3349, 0.1129, 0.7257], ["B", "4e", 0.4105, 0.562, 0.1314], ["O", "4e", 0.0044, 0.6733, 0.4933], ["O", "4e", 0.0107, 0.7436, 0.7556], ["O", "4e", 0.0828, 0.5636, 0.7211], ["O", "4e", 0.2463, 0.1934, 0.6024], ["O", "4e", 0.267, 0.1287, 0.8706], ["O", "4e", 0.2722, 0.0139, 0.6492], ["O", "4e", 0.3334, 0.6526, 0.0731], ["O", "4e", 0.3715, 0.0426, 0.3181], ["O", "4e", 0.4309, 0.6264, 0.7312]], "relaxed_in": "r²SCAN", "starting_structure": "a measured one from the Crystallography Open Database"}, "values": {"host_band_gap_eV": 7.85, "stable_charges": null, "transition_levels": [{"charges": "+1/0", "above_valence_band_eV": 5.03, "below_conduction_band_eV": 2.81}, {"charges": "0/-1", "above_valence_band_eV": 5.98, "below_conduction_band_eV": 1.87}, {"charges": "-1/-3", "above_valence_band_eV": null, "below_conduction_band_eV": null}]}, "ground_state": {"method": "r²SCAN", "program": "our DFT code", "energy_above_hull_meV_per_atom": 0, "magnetic_order": "none"}, "notes_on_the_results": {"notes": ["VASP then ran DD-RSH-CAM on five of the defect's structures and on the perfect cell, with the atoms held. Those are the states that were stable in r²SCAN or might become so, and the hybrid hasn't tested any other charge. The valence-band top is the perfect cell's highest level, moved by r²SCAN's step from its k-point to the true top, and the gap of 7.8 eV is DD-RSH-CAM's by our DFT code. These values leave out spin–orbit coupling, which narrows the ground state's gap by 0.43 eV. DD-RSH-CAM's share of exact exchange falls from 100% at short range to 35% at long range, which is the inverse of the crystal's electronic permittivity, and is half way between at 0.4 Å.", "The study in r²SCAN has these doubts. At a charge of −3, but for the move of the conduction-band bottom to HSE06's, electrons are bound hardly more deeply than in the perfect crystal, if at all, and may lie on the host. So that charge isn't counted. Whether a charge more negative than −1 is stable isn't known, since that turns on an energy that this method can't give. The hybrid ran only on its structures, so a level beside a charge of −3 isn't settled here either.", "As the Fermi level rises through the gap, the defect's charge seems to go from +1 to 0, then −1, then −3. (+1/0) lies 5.03 eV above the valence-band top and 2.81 eV below the conduction-band bottom. (0/−1) lies 5.98 eV above the valence-band top and 1.87 eV below the conduction-band bottom. (−1/−3) isn't settled, and came out 6.00 eV above the valence-band top and 1.85 eV below the conduction-band bottom. It takes more than one electron at once, but there the charge −2 lies 0.04 eV higher, so near that a negative U isn't shown.", "Counting from the valence-band top, the study from r²SCAN's energies, in HSE06's gap of 5.9 eV, has (+1/0) at 3.97 eV; (0/−1) at 4.78 eV; (−1/−3) at 4.79 eV. That puts (+1/0) 1.98 eV, (0/−1) 1.16 eV and (−1/−3) 1.15 eV below HSE06's conduction-band bottom. Not all of that study's levels are settled.", "At a charge of +1, it has 4 O at 2.12 to 2.67 Å, where Pb had 4 O at 2.22 to 2.68 Å. At a charge of 0, with one unpaired electron and 83% of the atoms' spin on one Bi, it has 4 O at 2.24 to 2.78 Å, where Pb had 5 O at 2.22 to 2.76 Å (of which 1 O is now 2.92 Å away). At a charge of −1, it has 7 O at 2.51 to 3.06 Å and 1 B at 2.71 Å, where Pb had 6 O at 2.22 to 2.83 Å, and lies 0.4 Å off the site, and one O atom has moved 0.8 Å away from the defect's site. At a charge of −3, it has 2 O at 2.32 to 2.65 Å and 1 B at 2.54 Å, where Pb had 4 O at 2.22 to 2.68 Å (of which 3 O are now 2.96 to 4.39 Å away), and lies 2.3 Å off the site.", "At a charge of +1, DD-RSH-CAM leaves a force of 1.1 eV/Å, net of any in the perfect cell, on an atom, so that state might gain up to some tenths of an eV by relaxing.", "No charge more positive than +1 was calculated, so this Bi was never pentavalent, and a level may be missing low in the gap. At a charge of −3 it has moved so far that it is really an interstitial beside a vacancy. Only the nearest neighbours are listed, so longer bonds may be left out.", "The remaining notes are on the crystal's structure and ground state.", "The ground state's band edges weren't searched for again with spin–orbit coupling, so its gap with that may be too wide."]}, "run_times": {"this_property": ["Our DFT code, r²SCAN DFPT permittivity and Born charges with their ground state (64 atoms, 20 k-points, further k-points of its own for the field's response): 32 s on 16 vCPUs (AMD EPYC).", "Our DFT code, RPA@r²SCAN dielectric matrix at one q-point with its ground state (64 atoms, 2 k-points, 2,956 empty bands, 100 eV screening cutoff): 5.5 min on 16 vCPUs (AMD EPYC).", "Our DFT code, DD-RSH-CAM single point (64 atoms, 8 k-points): 2.7 min on 32 vCPUs (AMD EPYC).", "Our DFT code, DD-RSH-CAM's screened stand-in single point with band energies (64 atoms, 8 k-points, bands at 1 k-point): 3.6 min on 32 vCPUs (AMD EPYC).", "Our DFT code, r²SCAN single point (64 atoms, 20 k-points): 11 s on 16 vCPUs (AMD EPYC).", "Our DFT code, HSE06 single point with band energies (64 atoms, 8 k-points, bands at 1 k-point): 4.0 min on 32 vCPUs (AMD EPYC).", "Our DFT code, r²SCAN single point with band energies (64 atoms, 45 k-points, bands at 4 k-points): 17 s on 16 vCPUs (AMD EPYC).", "Our DFT code, r²SCAN DFPT Γ-point phonons, permittivity and Born charges with their ground state (64 atoms, 20 k-points, further k-points of its own for the field's response): 5.8 min on 16 vCPUs (AMD EPYC).", "pydefect, finite-size charge corrections, 25 runs: 2 to 4 s each on 4 vCPUs, summing to 74 s.", "Its runs, timed or not, include those on the perfect crystal, and the semilocal search for the defect's structures."]}}